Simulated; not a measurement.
{"title": "Fe dissolved in PtAl₂", "series": ["Fe in intermetallic compounds, on a host atom's site", "Guests in PtAl₂, on the Al site", "Guests in PtAl₂, on the Pt site"], "method": "Plane-wave PAW DFT in our DFT code, in a neutral periodic cell of the ideal crystal, of fixed size, at 0 K, with no zero-point energy or spin–orbit coupling. The learned potential PET-OMat-S 1.0 proposed starting structures, and gives none of the values. r²SCAN relaxed them with quicker settings: a 2×2×2 k-mesh, a smearing of 0.2 eV, coarser grids, larger cores for a host's late metals, and plane waves that fade out around 390 eV. r²SCAN's energies are single points at those structures, on a 6×6×6 mesh (interpolated from a coarser one) with that cutoff at 570 eV and a search for lower electronic and magnetic states, and are extrapolated from a smearing of 0.1 eV to none. PBEsol, RPBE and optB86b-vdW gave single points on the coarse mesh, with spin only where r²SCAN has moments and with those structures stretched to each one's own lattice, and take r²SCAN's correction for the mesh.", "definitions": "A solution energy is that of putting one guest atom in the crystal, and is positive where that costs energy. The guest comes from body-centred cubic Fe, whose atoms' moments, in μB, are 2.6 in r²SCAN, 2.1 in PBEsol, 2.2 in RPBE and 2.1 in optB86b-vdW. A removed host atom goes to a reservoir at either of two limits. Each is where the host meets that pure element (face-centred cubic Pt; face-centred cubic Al) or, if that comes first, where the other element's vacancies cost nothing. Each method has its own limits, which are named as in r²SCAN. These are outer bounds, which ignore antisites, the host's other compounds and any that the guest would form. A relaxation volume is by how much the defect would swell a free crystal, from the cell's pressure. The strain energy is roughly what that swelling would take off the solution energy, and hasn't been taken off. A route's highest saddle includes the making of any vacancy, and so is its activation energy in equilibrium, along its easiest direction. Routes and sites that aren't listed aren't compared, and may be lower.", "known_errors": "These solution energies haven't been checked against measurements. In compounds, activation energies were on average 51% off the measured ones, and 9 of 10 were too high. That misses our mark for the values. In tests, a final mesh 1.6 times as dense moved 9 solution energies by 0.03 eV on average (0.9% of their size, and 0.06 eV at most). Cells of twice the size moved 15 solution energies by 0.05 eV on average (1.4% of their size, and 0.19 eV at most). VASP in our DFT code's place moved 9 solution energies by 0.01 eV on average (0.3% of their size, and 0.03 eV at most).", "host": {"name": "PtAl₂", "structure": "fluorite", "space_group": "Fm-3m (225)", "r²SCAN lattice constants, Å": [5.906, 5.906, 5.906], "r²SCAN bulk modulus, GPa": 141, "supercell": "96 sites, at least 11.81 Å from their images", "formation energy, eV per atom": {"r²SCAN": -0.97, "PBEsol": -0.87, "RPBE": -0.88, "optB86b-vdW": -0.88}, "r²SCAN mean Bader charges, e": {"Pt": -4.03, "Al": 2.02}, "r²SCAN chemical potentials, in eV from the pure elements'": {"Pt-rich": {"Pt": 0.0, "Al": -1.45}, "Al-rich": {"Pt": -2.9, "Al": 0.0}}}, "sites": {"on the Pt site": {"solution energy, eV": {"against pure Pt": {"r²SCAN": 3.18, "PBEsol": 2.59, "RPBE": 2.63, "optB86b-vdW": 2.54}, "Pt-rich": {"r²SCAN": 3.18, "PBEsol": 2.59, "RPBE": 2.63, "optB86b-vdW": 2.54}, "Al-rich": {"r²SCAN": 0.28, "PBEsol": -0.01, "RPBE": -0.01, "optB86b-vdW": -0.11}}, "agreement": "r²SCAN, PBEsol, RPBE and optB86b-vdW put its value against pure Pt from 2.54 to 3.18 eV, a spread of 20% of r²SCAN's value.", "in r²SCAN": {"guest's nearest atoms' distances, Å": {"Al": [2.49, 2.49, 2.49, 2.49, 2.49, 2.49, 2.49, 2.49]}, "guest's Bader charge, e": -3.45, "guest's Bader volume, Å³": 31.4, "guest's moment, μB": 1.94, "relaxation volume, Å³": -3.0, "guest's moment in the other methods, μB": {"PBEsol": 0.37, "RPBE": 1.2, "optB86b-vdW": 0.68}, "those distances in the perfect crystal, Å": {"Al": [2.56, 2.56, 2.56, 2.56, 2.56, 2.56, 2.56, 2.56]}, "guest's distance from the site, Å": 0.0, "largest move of a host atom, Å": 0.07, "strain energy of the fixed cell, eV": 0.0, "atoms around the guest (x y z from it, Å)": "Al -1.44 1.44 1.44; Al 1.44 1.44 -1.44; Al -1.44 1.44 -1.44; Al 1.44 -1.44 1.44; Al 1.44 1.44 1.44; Al -1.44 -1.44 1.44; Al 1.44 -1.44 -1.44; Al -1.44 -1.44 -1.44"}}, "on the Al site": {"solution energy, eV": {"against pure Al": {"r²SCAN": 1.68, "PBEsol": 1.89, "RPBE": 1.63, "optB86b-vdW": 1.82}, "Pt-rich": {"r²SCAN": 0.23, "PBEsol": 0.59, "RPBE": 0.31, "optB86b-vdW": 0.5}, "Al-rich": {"r²SCAN": 1.68, "PBEsol": 1.89, "RPBE": 1.63, "optB86b-vdW": 1.82}}, "agreement": "r²SCAN, PBEsol, RPBE and optB86b-vdW put its value against pure Al from 1.63 to 1.89 eV, a spread of 15% of r²SCAN's value.", "in r²SCAN": {"guest's nearest atoms' distances, Å": {"Pt": [2.54, 2.54, 2.54, 2.54], "Al": [2.96, 2.96, 2.96, 2.96, 2.96, 2.96]}, "guest's Bader charge, e": 0.67, "guest's Bader volume, Å³": 12.9, "guest's moment, μB": 3.18, "relaxation volume, Å³": -1.2, "those distances in the perfect crystal, Å": {"Pt": [2.56, 2.56, 2.56, 2.56], "Al": [2.95, 2.95, 2.95, 2.95, 2.95, 2.95]}, "guest's distance from the site, Å": 0.0, "largest move of a host atom, Å": 0.03, "strain energy of the fixed cell, eV": 0.0, "atoms around the guest (x y z from it, Å)": "Pt 1.47 -1.46 -1.46; Pt -1.46 1.47 -1.46; Pt -1.46 -1.46 1.47; Pt 1.47 1.47 1.47; Al -2.96 0.00 0.00; Al 0.00 0.00 -2.96; Al 0.00 -2.96 0.00; Al 0.00 2.96 0.00; Al 0.00 0.00 2.96; Al 2.96 0.00 0.00"}}}, "compared": {"Pt-rich": {"lowest of these sites": {"r²SCAN": "Al site", "PBEsol": "Al site", "RPBE": "Al site", "optB86b-vdW": "Al site"}, "each route's highest saddle over the guest on its lowest site, eV": {"by Al vacancies": {"r²SCAN": 2.03, "PBEsol": 2.15, "RPBE": 1.67, "optB86b-vdW": 1.91}}}, "Al-rich": {"lowest of these sites": {"r²SCAN": "Pt site", "PBEsol": "Pt site", "RPBE": "Pt site", "optB86b-vdW": "Pt site"}, "each route's highest saddle over the guest on its lowest site, eV": {"by Al vacancies": {"r²SCAN": 4.87, "PBEsol": 5.34, "RPBE": 4.63, "optB86b-vdW": 5.17}}}}, "run_times": ["r²SCAN relaxation of the perfect supercell, in our DFT code (96 atoms): 54 s on 16 vCPUs (Intel Xeon).", "r²SCAN single points at the full cutoff, on the fine mesh with a search for lower electronic states, and on the coarse mesh, in our DFT code, 3 runs (96 atoms): 27 to 28 s each on one H100.", "single points in PBEsol, RPBE, optB86b-vdW, in our DFT code, 3 runs (96 atoms): 12 to 32 s each on one H100.", "relaxations of a reference crystal or molecule in each functional, in our DFT code, 8 runs (1 to 3 atoms): 6 to 29 s each on 8 vCPUs (AMD EPYC).", "a search for single sites' forms with the learned potential PET-OMat-S 1.0, which only proposes structures, 2 runs (96 atoms): 36 to 55 s each on 4 vCPUs (AMD EPYC, Intel Xeon).", "r²SCAN relaxations of one site, in our DFT code, 2 runs (96 atoms): 142 to 194 s each on 8 vCPUs (Intel Xeon 6975P-C)."]}